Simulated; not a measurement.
{"material": "amorphous Fe₇₃Nb₁₄Ta₁₃", "nominal_atomic_percent": {"Fe": 73.0, "Nb": 14.0, "Ta": 13.0}, "how_its_cells_were_made": "The learned potential PET-OMat-S 1.0 cooled 4 melts of about 100 atoms (starting temperature 1800 to 2000 K) at 14 to 16 K/ps, with its pressure corrected to DFT's, to 45% of their starting temperature, and then to 300 K in a few ps. VASP, in r²SCAN at one k-point, with collinear spin from a ferromagnetic start, then relaxed each glass's atoms and volume at 0 K. So fast a quench leaves more disorder than a real glass has, and the composition may really crystallise or unmix.", "cell": "Number 4 of 4. One cell's values scatter about the glass's.", "atoms_in_the_cell": {"Fe": 75, "Nb": 15, "Ta": 13}, "structure": {"method": "A learned potential's quench, relaxed in r²SCAN by VASP.", "cubic_cell_side_angstrom": 11.162, "positions_angstrom": {"Fe": [[6.14, 0.89, 4.29], [2.77, 6.2, 6.67], [10.92, 8.0, 8.78], [5.9, 2.37, 10.57], [9.07, 3.11, 1.72], [6.49, 8.52, 5.28], [10.72, 3.45, 11.14], [4.1, 8.85, 10.36], [3.63, 4.32, 5.27], [5.25, 0.75, 2.1], [10.65, 9.52, 4.51], [7.9, 7.76, 1.1], [5.67, 9.14, 1.26], [9.49, 9.13, 10.77], [5.6, 11.04, 11.06], [10.06, 3.19, 3.94], [3.83, 1.55, 0.04], [7.83, 10.35, 0.76], [8.29, 2.99, 10.44], [3.67, 7.91, 1.57], [9.49, 0.51, 7.32], [10.81, 0.7, 5.2], [1.0, 7.76, 5.75], [1.73, 6.48, 1.67], [5.97, 2.88, 5.77], [0.02, 7.22, 3.62], [6.99, 4.84, 9.31], [8.08, 4.06, 5.21], [3.77, 1.73, 6.35], [1.72, 8.92, 3.14], [6.82, 0.93, 6.92], [8.53, 10.25, 5.54], [4.76, 8.82, 7.74], [8.63, 7.94, 3.65], [8.99, 9.35, 8.34], [8.72, 5.39, 7.17], [0.61, 10.81, 0.88], [10.15, 1.97, 9.12], [6.05, 7.26, 2.86], [0.81, 3.6, 9.03], [9.72, 0.96, 0.31], [1.99, 3.72, 6.93], [2.64, 1.85, 2.12], [8.11, 2.91, 7.69], [5.67, 6.87, 0.1], [4.29, 5.58, 1.61], [9.68, 4.41, 9.08], [2.89, 10.59, 7.69], [3.43, 8.5, 5.77], [4.3, 4.4, 7.47], [6.44, 4.98, 6.87], [6.99, 9.78, 7.35], [9.99, 5.62, 5.03], [9.33, 0.74, 2.73], [4.38, 2.45, 3.87], [1.15, 5.07, 4.96], [5.83, 2.72, 8.26], [0.21, 2.09, 2.04], [2.8, 4.21, 2.99], [10.3, 7.05, 1.32], [11.08, 9.82, 6.94], [7.08, 2.81, 3.16], [3.13, 6.6, 10.78], [4.52, 9.19, 3.53], [2.52, 5.23, 8.96], [0.89, 0.09, 3.15], [2.67, 10.77, 10.02], [5.04, 6.73, 5.84], [3.47, 0.24, 3.8], [9.1, 5.2, 0.29], [7.01, 7.35, 7.55], [7.35, 1.52, 1.09], [4.76, 3.17, 1.61], [4.69, 4.49, 10.32], [7.46, 6.39, 5.14]], "Nb": [[8.78, 6.84, 9.47], [3.28, 2.54, 8.97], [8.53, 5.49, 2.89], [3.07, 6.71, 3.93], [2.15, 8.18, 8.42], [7.93, 0.48, 9.5], [5.04, 10.56, 5.82], [0.17, 4.71, 2.41], [5.67, 4.85, 3.84], [0.41, 5.98, 10.44], [9.33, 7.88, 6.29], [1.64, 2.38, 4.6], [5.08, 0.14, 8.72], [8.45, 1.6, 5.12], [0.23, 5.86, 7.5]], "Ta": [[7.19, 9.96, 3.2], [10.46, 3.28, 6.57], [1.87, 10.46, 5.44], [3.18, 10.46, 1.34], [1.19, 1.58, 10.67], [10.05, 9.46, 2.06], [6.74, 4.51, 0.95], [1.32, 8.55, 0.14], [1.09, 1.23, 7.53], [6.72, 8.91, 9.86], [2.39, 4.03, 0.37], [11.09, 10.54, 9.43], [4.84, 6.6, 8.73]]}}, "density": {"method": "The volume that VASP's r²SCAN gave after the learned potential's quench.", "known_error": "Against 31 measured amorphous metals it was 3% high on average, and its root-mean-square error in a change was 9%.", "g_per_cm3": 9.47}}